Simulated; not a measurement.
{"formula": "Ag4CdSi2S7", "space_group": "Cc", "property": "point defect", "of": {"defect": "Ag on Cd's site"}, "method": {"name": "HSE06 supercell at one k-point, with the atoms held where r²SCAN left them after a search in PBEsol, and corrected for its size", "program": "VASP 6.6.1, with our DFT code for the band gap and the permittivities, and pydefect 0.10.1 for the correction"}, "notes": ["Charges from +1 to −3 were calculated, in a supercell of 84 atoms whose images lie 10.6 Å apart. There, at one mean-value k-point, away from Γ, VASP relaxed 17 defect structures with PBEsol, and then, with r²SCAN, the best at each charge that the defect held. A relaxation stops, often at its first step in the second functional, once it is predicted to gain under 4 meV more in the first or 8 meV in the second, and that gain is counted. One that runs out of steps may have up to 50 meV left. The size correction (after Kumagai and Oba) uses a static permittivity of 9.4 to 9.5 by axis.", "Where Ag has a partly filled d or f shell, its levels are less sure, since its structures and spins come from semilocal functionals, and a hybrid too can misplace such a shell.", "Only the nearest neighbours are listed, so longer bonds may be left out.", "The remaining notes are on the crystal's structure and ground state.", "r²SCAN puts Cu's and Ag's filled d levels too high, so such a compound's gap is typically 0.6 to 1.1 eV too narrow, and can close."], "caution": "Some of these results are doubtful; see the notes after them.", "values": {"host_band_gap_eV": 2.38, "stable_charges": [0, -1], "transition_levels": [{"charges": "0/-1", "above_valence_band_eV": null, "below_conduction_band_eV": null}]}, "structure": {"cell": {"a": 17.219, "b": 6.712, "c": 10.566, "beta": 93.35}, "sites": [["Ag", "4a", 0, 0.1034, 0], ["Ag", "4a", 0.0675, 0.2875, 0.3618], ["Ag", "4a", 0.219, 0.3033, 0.077], ["Ag", "4a", 0.2705, 0.1688, 0.46], ["Cd", "4a", 0.426, 0.1659, 0.1719], ["Si", "4a", 0.1362, 0.1856, 0.7157], ["Si", "4a", 0.3457, 0.3276, 0.7883], ["S", "4a", 0.0475, 0.3237, 0.8185], ["S", "4a", 0.1088, 0.1121, 0.1717], ["S", "4a", 0.1591, 0.3472, 0.5535], ["S", "4a", 0.2416, 0.1769, 0.8528], ["S", "4a", 0.3173, 0.3661, 0.2633], ["S", "4a", 0.3861, 0.1952, 0.6218], ["S", "4a", 0.4312, 0.2795, 0.9381]], "relaxed_in": "r²SCAN", "starting_structure": "a guess, made by putting other elements into another crystal's structure, and relaxing or resizing it with learned potentials"}, "ground_state": {"method": "r²SCAN", "program": "our DFT code", "energy_above_hull_meV_per_atom": 5, "magnetic_order": "none"}, "notes_on_the_results": {"notes": ["VASP then ran HSE06 on three of the defect's structures and on the perfect cell, with the atoms held. Those are the states that were stable in r²SCAN or might become so, with any other spin that lay lowest in PBEsol but that neither of the two could hold, and the hybrid hasn't tested any other charge. The valence-band top is the perfect cell's highest level, moved by r²SCAN's step from its k-point to the true top, and the gap of 2.4 eV is HSE06's by our DFT code.", "A carrier is widely spread in the hybrid. In so small a cell its exchange with itself and the size correction then make its level too deep, so that isn't settled. In our tests such acceptors came out 0.15 to 0.35 eV deeper than measured.", "As the Fermi level rises through the gap, the defect's charge goes from 0 to −1. (0/−1) isn't settled, and came out 0.13 eV above the valence-band top and 2.25 eV below the conduction-band bottom. No positive state was found to be stable in the gap (though the crossing (+1/0) lies only 0.32 eV inside the valence band).", "Counting from the valence-band top, the study from r²SCAN's energies, in the same gap, has (0/−1) not settled.", "At a charge of −1, it has 4 S at 2.51 to 2.63 Å, where Cd had 4 S at 2.53 to 2.59 Å. At a charge of 0, with one unpaired electron and 41% of the atoms' spin on five S and one Ag, it has 4 S at 2.50 to 2.64 Å, where Cd had 4 S at 2.53 to 2.59 Å.", "At a charge of +1, HSE06 leaves a force of 0.8 eV/Å, net of any in the perfect cell, on an atom of a localised state that misses being stable by 0.32 eV, so that state might gain up to some tenths of an eV by relaxing. At a charge of 0 a carrier has a wide orbital, which in so small a cell gains up to 0.07 eV too much by exchange with itself, so it may be bound that much less. At a charge of 0 the structure wasn't relaxed in the hybrid, and may spread the hole too far in so polar a crystal, so its level may be deeper."], "on_the_method": {"known_error": "This sort of defect wasn't checked systematically, but donors' levels deeper than 0.1 eV were 0.3 eV from measured ones on average, and anion vacancies' 0.5 eV."}}, "run_times": {"this_property": ["Our DFT code, r²SCAN single point (28 atoms, 24 k-points): 44 s on 4 vCPUs (AMD EPYC).", "Our DFT code, HSE06 single point with band energies (28 atoms, 30 k-points, bands at 2 k-points): 7.4 min on 32 vCPUs (AMD EPYC).", "Our DFT code, r²SCAN single point with band energies (28 atoms, 36 k-points, bands at 4 k-points): 16 s on 16 vCPUs (AMD EPYC).", "Our DFT code, r²SCAN DFPT Γ-point phonons, permittivity and Born charges with their ground state (28 atoms, 24 k-points, further k-points of its own for the field's response): 5.5 min on 16 vCPUs (AMD EPYC).", "pydefect, finite-size charge corrections, 24 runs: 2 to 3 s each on 4 vCPUs, summing to 50 s.", "Its runs, timed or not, include those on the perfect crystal, and the semilocal search for the defect's structures."]}}